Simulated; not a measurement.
{"formula": "NaUVO5", "space_group": "C2/c", "property": "relaxed structure and formation energy", "method": {"name": "r²SCAN+U (U = 1 eV on uranium and 1 eV on V)", "program": "dft", "known_error": "On oxides and halides of Ce and uranium in our tests, it missed measured formation enthalpies by 0.04 eV per atom on average."}, "notes": ["The values with spin–orbit coupling rest on a further run, with no atom moved and the spins started along c. All the others leave it out.", "The hull is built from a list of measured and predicted phases of these elements, in the same method. Most of those were relaxed by a learned potential and then loosely by DFT, which in a few left the potential's cell as it was.", "The energies of the metals with a U, and of O₂, F₂ and Cl₂, each have a shift that is fitted to measured formation enthalpies.", "A label such as O1 counts that element's sites, in the structure's order.", "The formation energy is relative to bcc Na, uranium's fitted energy, V's fitted energy and O₂'s fitted energy.", "Our list of phases has no other structure of this formula, so none was compared.", "The moments on uranium are the spins alone, without the orbital moment, which opposes the spin and is usually as large or larger. The real moments on uranium, and their order, may be quite different, or they may vanish.", "Uranium has no stable isotope, so this crystal is radioactive.", "The formation energy isn't corrected for spin–orbit coupling.", "In our tests on oxides, the gap in r²SCAN with a U missed measured ones by 0.5 eV on average, and was about as often too wide as too narrow.", "r²SCAN+U can choose the wrong magnetic order, or give one to a crystal that really has none."], "caution": "Some of these results are doubtful; see the notes after them.", "structure": {"cell": {"a": 6.991, "b": 9.421, "c": 7.837, "beta": 112.94}, "sites": [["Na", "4e", 0, 0.3335, 0.25], ["U", "4a", 0, 0, 0], ["V", "4e", 0, 0.6785, 0.25], ["O", "4e", 0, 0.0845, 0.25], ["O", "8f", 0.1074, 0.2058, 0.6294], ["O", "8f", 0.1747, 0.4388, 0.9141]], "relaxed_in": "r²SCAN+U (U = 1 eV on uranium and 1 eV on V)", "before_relaxation": {"source": "a calculated one from the Alexandria database", "space_group": "C2/c", "cell": {"a": 7.198, "b": 9.513, "c": 7.936, "beta": 113.57}, "sites": [["Na", "4e", 0, 0.3295, 0.25], ["U", "4a", 0, 0, 0], ["V", "4e", 0, 0.6756, 0.25], ["O", "4e", 0, 0.0796, 0.25], ["O", "8f", 0.0931, 0.2082, 0.6178], ["O", "8f", 0.1811, 0.4452, 0.9082]]}}, "values": {"formation_energy_eV_per_atom": -2.838, "energy_above_hull_meV_per_atom": 57, "band_gap_eV": 0.74, "gap_is_direct": false, "least_direct_gap_eV": 0.82, "density_g_per_cm3": 5.48, "volume_Å3_per_atom": 14.85, "magnetic_order": "ferromagnetic", "kind_of_order_is_decided_in_this_method": true, "net_moment_μB_per_formula_unit": 2.0, "band_gap_with_spin_orbit_eV": 0.76, "dimensions_of_bonding": 3, "is_polar": false, "nearest_neighbours_Å": {"V–O": 1.77, "U–O": 2.11, "Na–O": 2.35}, "neighbours": {"Na": "7 O (5 at 2.35 to 2.56 and 2 at 3.02 Å) [2 more O at 3.45 Å]", "U": "6 O (2 at 2.11 and 4 at 2.18 Å) [UO₆ octahedron]", "V": "4 O (2 at 1.77 and 2 at 1.79 Å) [VO₄ tetrahedron, angles 103 to 117°]", "O1": "2 U at 2.11 Å (136° apart) and 1 Na at 2.35 Å", "O2": "1 V at 1.79 Å, 1 U at 2.18 Å and 2 Na at 2.56 and 3.02 Å", "O3": "1 V at 1.77 Å, 1 U at 2.18 Å and 1 Na at 2.55 Å"}, "shortest_distances_of_other_pairs_Å": {"Na–V": 3.25, "U–V": 3.61, "Na–U": 3.63, "U–U": 3.92}, "lowest_mixture_of_other_formulas": [{"formula": "Na3V5O12", "space_group": "Ia-3d", "share_of_atoms": 0.5, "formation_energy_eV_per_atom": -2.457, "structure_is_from": "Alexandria"}, {"formula": "NaU5O12", "space_group": "C2/m", "share_of_atoms": 0.225, "formation_energy_eV_per_atom": -3.459, "structure_is_by_analogy": true}, {"formula": "NaUO3", "space_group": "Pnma", "share_of_atoms": 0.188, "formation_energy_eV_per_atom": -3.117, "structure_is_from": "the Materials Project"}, {"formula": "U2O5", "space_group": "C2/c", "share_of_atoms": 0.087, "formation_energy_eV_per_atom": -3.477, "structure_is_by_analogy": true}], "energy_above_that_mixture_meV_per_atom": 57}, "notes_on_the_results": {"notes": ["DFT reaches this structure both by itself and after a learned potential has taken the relaxation's first steps. No distortion of lower symmetry was looked for, except any that an order of spins or orbitals brings, so the crystal may be unstable against one.", "Through its 7 O, Na shares edges with 2 Na, 4 U and 1 V, and corners with 4 V. Through its 6 O, U shares edges with 4 Na, and corners with 2 U (U–O–U 136°) and 4 V. Through its 4 O, V shares an edge with 1 Na, and corners with 4 Na and 4 U.", "Occupations of the f and d shells' natural orbitals, out of 1 for each spin, with U = 1 eV on uranium and 1 eV on V: U, majority 1.00, 0.27, 0.26, 0.22, 0.09, 0.07, 0.06 and minority 0.18, 0.15, 0.14, 0.07 × 2, 0.06, 0.00; V, majority 0.92, 0.33, 0.29, 0.27, 0.26 and minority 0.29, 0.27, 0.25, 0.21, 0.15. These 5f orbitals are found without spin–orbit coupling, which would mix them, so the real states are combinations of them.", "The electrons with a U may settle in several states, and this is the lowest that a search found in this cell.", "The band gap is indirect, from a point near k = (0.46, 0, −0.46) to the zone-boundary point k = (0, 1, 0). Both edges of the gap belong to the majority spin. The least direct gap within one spin lies at a point near k = (0.39, 0.51, −0.49). Here k is in the reciprocal axes of the conventional cell."]}, "run_times": {"relaxation_and_ground_state": ["The learned potential PET-OMat, first guess at the structure, which DFT may not use (16 atoms): 14 s on 4 vCPUs (Intel Xeon).", "r²SCAN+U single point, 10 runs (16 atoms): from 17 s (24 k-points, spin-polarised, light settings) to 92 s (36 k-points, spin-polarised) on 4 vCPUs (Intel Xeon), summing to 9.6 min.", "r²SCAN+U single point, 18 runs (spin-polarised): from 19 s (16 atoms, 48 k-points, light settings) to 5.4 min (32 atoms, 96 k-points) on 16 vCPUs (Intel Xeon), summing to 29 min.", "r²SCAN+U search for the lowest filling of the orbitals, 4 runs (spin-polarised, light settings): from 19 s (16 atoms, 12 k-points) to 5.5 min (32 atoms, 8 k-points) on 4 vCPUs (Intel Xeon), summing to 12 min.", "r²SCAN+U relaxation, 6 runs (spin-polarised): from 3.0 min (16 atoms, 84 k-points, 5 steps) to 30 min (32 atoms, 60 k-points, 13 steps) on 16 vCPUs (Intel Xeon), summing to 83 min.", "r²SCAN+U single point with band energies, 4 runs (16 atoms, spin-polarised): from 16 s (48 k-points, bands at 17 k-points) to 81 s (192 k-points, bands at 197 k-points) on 16 vCPUs (Intel Xeon), summing to 3.7 min.", "r²SCAN+U+SOC single point with band energies (16 atoms, 48 k-points, bands at 17 k-points): 2.9 min on 16 vCPUs (Intel Xeon).", "Together these used 33 vCPU-hours."]}}